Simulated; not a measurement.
{"formula": "CaPmReN4", "space_group": "P2_1/m", "property": "band gap", "method": {"name": "HSE06, without phonons or spin–orbit coupling, but for the values that name the coupling", "program": "our DFT code", "known_error": "In our tests on six semiconductors with 4f electrons in the core, HSE06's gap was narrower than the measured one, mostly an edge of absorption, by 0.35 eV on average and by up to 0.6."}, "notes": ["HSE06's band edges were sought on its k-mesh, at points where the ground state's bands lie at or near their edges, and where its own levels pointed to a narrower gap. So a place that symmetry doesn't fix is usually taken from those bands, and is only rough.", "Real 4f levels can lie within the gap, and absorb light below it.", "Coordinates of k are in the reciprocal axes of the conventional cell.", "The remaining notes are on the crystal's structure and ground state.", "Pm is calculated as trivalent, with its 4f electrons held in the core, so their moment and levels are left out. Its PAW file is pslibrary's, regenerated with an added f projector that was set by agreement with VASP.", "The ground state's values with spin–orbit coupling are our DFT code's without it, plus the changes that VASP finds in r²SCAN, since our DFT code can't add it with our PAW files that hold 4f electrons in the core."], "structure": {"cell": {"a": 6.289, "b": 5.769, "c": 7.174, "beta": 91.83}, "sites": [["Ca", "2e", 0.1161, 0.25, 0.1495], ["Pm", "2e", 0.3178, 0.25, 0.5922], ["Re", "2e", 0.8168, 0.25, 0.6537], ["N", "2e", 0.0358, 0.25, 0.8277], ["N", "2e", 0.9274, 0.25, 0.4285], ["N", "4f", 0.3602, 0.5043, 0.324]], "relaxed_in": "r²SCAN", "starting_structure": "a calculated one from the Alexandria database"}, "values": {"band_gap_eV": 3.05, "gap_type": "indirect", "valence_top_at": "near k = (0.24, 0, 0.06)", "conduction_bottom_at": "zone-boundary point k = (0, 0, 0.5)", "least_direct_gap_eV": 3.22, "least_direct_gap_at": "near k = (0.06, 0, 0.41)", "band_gap_with_spin_orbit_eV": 3.03, "least_direct_gap_with_spin_orbit_eV": 3.2}, "ground_state": {"method": "r²SCAN", "program": "our DFT code", "energy_above_hull_meV_per_atom": 0, "band_gap_eV": 2.36, "band_gap_with_spin_orbit_eV": 2.34, "magnetic_order_without_4f_moments": "none"}, "notes_on_the_results": {"notes": ["The gap with spin–orbit coupling is HSE06's, less the 0.02 eV that the coupling takes from the gap in VASP's r²SCAN on this structure. That is only an estimate. The least direct gap with it is estimated in the same way. The coupling can't be added in our DFT code, since our PAW files with 4f electrons in the core are only scalar-relativistic."]}, "run_times": {"this_property": ["Our DFT code, HSE06 single point with band energies (14 atoms, 36 k-points, bands at 8 k-points): 3.0 min on 16 vCPUs (Intel Xeon)."]}}